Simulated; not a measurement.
{"formula": "CuClF", "space_group": "Pmmn", "property": "electric field gradients and quadrupole couplings", "method": {"name": "r²SCAN+U+rVV10 (U = 3 eV on Cu)", "program": "dft", "known_error": "In our tests on 74 crystals, none a known magnet or with a U, 83 quadrupole couplings lay typically 10% from the measured ones, but small ones can be far off, and in four salts with nearly degenerate d orbitals Fe's Mössbauer splittings were mostly 1.6 to 3 times too large."}, "notes": ["The gradients are for atoms at rest. Vzz is the tensor's principal value of largest size. A coupling is the size of eQVzz/h, for the isotope's tabulated quadrupole moment Q (Stone, IAEA, INDC(NDS)-0833, 2021).", "The remaining notes are on the crystal's structure and ground state.", "In our tests on five chlorides and bromides, the gap in r²SCAN with a U was up to 1.5 eV too narrow. We have tested no fluoride, whose gap may be several eV too narrow.", "r²SCAN+U+rVV10 can choose the wrong magnetic order, or give one to a crystal that really has none."], "caution": "The crystal's structure or ground state is in some doubt; see the notes after the results.", "structure": {"origin_choice": 2, "cell": {"a": 3.153, "b": 4.251, "c": 7.765}, "sites": [["Cu", "2a", 0.25, 0.25, 0.1363], ["Cl", "2b", 0.25, 0.75, 0.6624], ["F", "2b", 0.25, 0.75, 0.0301]], "relaxed_in": "r²SCAN+U+rVV10 (U = 3 eV on Cu)", "starting_structure": "a calculated one from the Alexandria database"}, "values": {"sites": {"Cu": {"Vzz_1e21_V_per_m2": -19.9, "asymmetry": 0.09, "Vzz_axis": "along b", "isotope": "63Cu", "quadrupole_coupling_size_MHz": 106, "highest_NQR_line_MHz": 52.9}, "Cl": {"Vzz_1e21_V_per_m2": -14.2, "asymmetry": 0.28, "isotope": "35Cl", "quadrupole_coupling_size_MHz": 28.0, "highest_NQR_line_MHz": 14.2}, "F": {"Vzz_1e21_V_per_m2": 4.09, "asymmetry": 0.43}}}, "ground_state": {"method": "r²SCAN+U+rVV10", "program": "dft", "energy_above_hull_meV_per_atom": 59, "magnetic_order": "antiferromagnetic"}, "notes_on_the_results": {"notes": ["By Löwdin's projections, Cu's d orbitals hold 9.32 electrons, and dxy + dx²−y² − (dxz + dyz)/2 − dz² is −0.64, with z along the axis of Vzz. These counts move charge from anions to cations, so they compare only between sites with like neighbours, and to about 0.03 electron. A positive imbalance makes Vzz more positive, but uneven p orbitals, which aren't counted, often outweigh it.", "The gradients are those of the magnetic state, whose order, uneven filling of the orbitals or slight distortion can give a site a gradient or an asymmetry that the structure's symmetry forbids. Where it makes a site's atoms differ, the largest is given. Vzz runs from +3.64 to +4.09 at F. An NQR line leaves out the hyperfine field of that order, which would split it.", "The remaining notes are on the crystal's structure and ground state.", "In its magnetic order, a distortion shifts atoms by up to 0.01 Å, which is averaged out in the structure that is given.", "The electrons with a U may settle in several states, and this is the lowest that a search found in this cell."]}, "run_times": {"this_property": ["r²SCAN+U+rVV10 single point with electric field gradients (24 atoms, 128 k-points, spin-polarised): 1.8 min on 16 vCPUs (Intel Xeon).", "r²SCAN+U+rVV10 single point (24 atoms, 128 k-points, spin-polarised): 3.1 min on 16 vCPUs (Intel Xeon).", "Together these used 78 vCPU-minutes."]}}